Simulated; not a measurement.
{"formula": "Cr4O(PO4)2", "space_group": "P2_1/c", "property": "refractive index and optical absorption", "method": {"name": "r²SCAN+U by independent particles, moved to HSE06's gap, without excitons, local fields, phonons or spin–orbit coupling", "program": "dft", "known_error": "We have no test on magnets, and in our tests on 54 other crystals with direct gaps over 1.2 eV, it missed the refractive index measured below the gap by 3% on average."}, "notes": ["The onsets share the error of HSE06's gap. In our tests on 44 magnetic insulators of 3d metals, HSE06 missed the measured gap, mostly an edge of absorption, by 0.7 eV on average, and was usually too wide.", "Coordinates of k are in the reciprocal axes of the conventional cell.", "The remaining notes are on the crystal's structure and ground state.", "In our tests on oxides, the gap in r²SCAN with a U missed measured ones by 0.5 eV on average, and was about as often too wide as too narrow.", "r²SCAN+U can choose the wrong magnetic order, or give one to a crystal that really has none."], "caution": "Some of these results are doubtful; see the notes after them.", "structure": {"cell": {"a": 6.38, "b": 11.951, "c": 9.461, "beta": 105.73}, "sites": [["Cr", "4e", 0.0413, 0.1369, 0.3162], ["Cr", "4e", 0.2838, 0.1104, 0.7537], ["Cr", "4e", 0.311, 0.5997, 0.453], ["Cr", "4e", 0.4176, 0.6116, 0.1005], ["P", "4e", 0.2144, 0.1787, 0.0863], ["P", "4e", 0.2546, 0.6197, 0.8055], ["O", "4e", 0.0192, 0.1062, 0.1003], ["O", "4e", 0.0193, 0.6475, 0.7305], ["O", "4e", 0.1436, 0.2075, 0.5182], ["O", "4e", 0.2527, 0.5571, 0.2368], ["O", "4e", 0.275, 0.5151, 0.908], ["O", "4e", 0.3313, 0.2043, 0.2546], ["O", "4e", 0.3578, 0.1096, 0.0146], ["O", "4e", 0.3712, 0.7101, 0.9153], ["O", "4e", 0.3801, 0.6025, 0.6874]], "relaxed_in": "r²SCAN+U (U = 1 eV on Cr)", "starting_structure": "a calculated one from the Materials Project"}, "values": {"refractive_index_at_long_wavelengths": 1.82, "electronic_permittivity": 3.3, "refractive_index_at_589_nm": 1.85, "refractive_index_at_589_nm_by_polarisation": {"nearly perpendicular to the bc plane": 1.84, "along b": 1.85, "at 5° from c": 1.87}, "birefringence_at_long_wavelengths": 0.029, "birefringence_at_589_nm": 0.034, "abbe_number": 30, "onset_of_direct_absorption_at_1_per_μm_eV": 3.52, "onset_above_band_gap_eV": 0.04, "onset_of_direct_absorption_at_10_per_μm_eV": 3.8, "direct_absorption_at_589_nm_per_μm": 0, "efficiency_of_an_ideal_solar_cell_0.5_μm_thick_by_direct_absorption_percent": 1.2}, "ground_state": {"method": "r²SCAN+U", "program": "dft", "energy_above_hull_meV_per_atom": 138, "magnetic_order": "antiferromagnetic"}, "notes_on_the_results": {"notes": ["Every transition is moved up by 1.79 eV, which makes the least direct gap 3.49 eV, as in HSE06. That is also its band gap.", "The transition across r²SCAN+U's least direct gap, at the zone-boundary point k = (0.5, 0, 0), is forbidden or nearly so: its Kane energy 2|p|²/m is under 0.01 eV. No transition at that point up to 3.0 eV higher has a mean Kane energy of 1 eV.", "Some polarisation reaches 1 per μm at 3.52 eV, and at 3.63 eV all of them do, a spread of 0.12 eV. The first polarisation lies at 40° from c and the last at 19° from a, 84° apart.", "Up to 10 eV, the mean ε₂, smoothed by 0.1 eV, has peaks of 0.77 at 3.8 eV, 0.92 at 5.3 eV and 1.9 at 8.1 eV.", "The shift exceeds the gap that it corrects, so the strength of the absorption near the edge is uncertain. Where that absorption is strong, the index is uncertain too, even at long wavelengths. In a magnet one shift for all transitions is crude, and those within an ion's own shell, which colour many such crystals, are missing."]}, "run_times": {"this_property": ["HSE06 single point with band energies (60 atoms, 12 k-points, bands at 7 k-points, spin-polarised): 4.0 min on 32 vCPUs (AMD EPYC).", "r²SCAN+U single point with independent-particle optics (60 atoms, 72 k-points, 478 bands, k·p interpolation between the k-points, spin-polarised): 19 min on 16 vCPUs (Intel Xeon).", "r²SCAN+U single point with independent-particle optics (60 atoms, 72 k-points, 1 k-point for the optics, 161 empty bands, spin-polarised): 14 min on 16 vCPUs (Intel Xeon).", "Together these used 11 vCPU-hours."]}}